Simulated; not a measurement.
{"formula": "La6Mg2CoRu", "space_group": "Fm-3m", "property": "Bader charges", "method": {"name": "r²SCAN, with Bader's analysis of the density", "program": "our DFT code", "known_error": "In our tests on over 100 crystals, our DFT code's and VASP's mean charges of an element differed by 0.01 e in the median, and by about 0.3 e at most, in perchlorates, where our DFT code's match a calculation with all the electrons."}, "notes": ["A Bader charge is not an oxidation state: in a salt it's usually smaller, and in an alloy it also counts how the atoms share the space.", "Our own script averages the atoms' charges, and gives any maximum of the density on a bond between two like atoms of a non-metal or metalloid to those atoms.", "Electrons between the atoms, as in an electride, count as an atom's unless the density has a maximum there.", "The remaining notes are on the crystal's structure and ground state.", "r²SCAN puts the magnetic metals Cr, Fe and Co too low in energy beside many of their compounds, so one that has been made can seem unstable, most of all where that element is among its competing phases."], "values": {"mean_charges_e": {"La": 0.86, "Mg": -1.06, "Co": -1.43, "Ru": -1.64}, "mean_basin_volumes_Å3": {"La": 30.9, "Mg": 44.5, "Co": 22.2, "Ru": 27.9}}, "structure": {"cell": {"a": 10.907}, "sites": [["La", "24e", 0.247, 0, 0], ["Mg", "8c", 0.25, 0.25, 0.25], ["Co", "4a", 0, 0, 0], ["Ru", "4b", 0.5, 0.5, 0.5]], "relaxed_in": "r²SCAN", "starting_structure": "a calculated one from the Alexandria database"}, "ground_state": {"method": "r²SCAN", "program": "our DFT code", "energy_above_hull_meV_per_atom": 64, "magnetic_order": "none"}, "notes_on_the_results": {"notes": ["The remaining notes are on the crystal's structure and ground state.", "The crystal's relaxation began in space group I4/mmm with 10 atoms in the primitive cell, and ended within 0.03 Å of the higher symmetry of space group Fm-3m."]}, "run_times": {"this_property": ["Our DFT code, r²SCAN single point with Bader charges (10 atoms, 7×7×7 k-mesh): 40 s on 4 vCPUs (AMD EPYC)."]}}